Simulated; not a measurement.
{"formula": "Sc4RuSb", "space_group": "P2_1/m", "property": "relaxed structure and formation energy", "method": {"name": "r²SCAN", "program": "dft", "known_error": "On alloys and other crystals with few anions or none in our tests, it missed measured formation enthalpies by 0.05 eV per atom and volumes by 1.5% on average. Its competing phases and elements may have used any of our builds. Put on one zero, their energies agreed within 0.13 meV per atom in nine of ten, but about one magnetic run in fifty ended in another state."}, "notes": ["A learned potential took the relaxation's first steps, and DFT finished it. No distortion of lower symmetry was looked for, except any that an order of spins or orbitals brings, so the crystal may be unstable against one.", "The values with spin–orbit coupling rest on a further run, with no atom moved and the spins started along c. All the others leave it out.", "The hull is built from a list of measured and predicted phases of these elements, in the same method. Most of those were relaxed by a learned potential and then loosely by DFT, which in a few left the potential's cell as it was.", "In our tests the cohesive energies of 22 transition metals missed by 0.4 eV per atom on average, and a compound carries its elements' errors in proportion.", "The states at the Fermi level are averaged over about 0.1 eV.", "A label such as Sc1 counts that element's sites, in the structure's order.", "The formation energy is relative to hcp Sc (ferromagnetic in r²SCAN, unlike the real metal; the moments lower that metal by about 40 meV per Sc atom), hcp Ru and rhombohedral Sb.", "Our list of phases has no other structure of this formula, so none was compared.", "r²SCAN can give a metal moments that are too large, or that the real one lacks, and can choose the wrong order."], "values": {"formation_energy_eV_per_atom": -0.634, "energy_above_hull_meV_per_atom": 68, "cohesive_energy_eV_per_atom": 4.79, "band_gap_eV": 0.0, "states_at_fermi_level_per_eV_per_atom": 0.57, "unenhanced_sommerfeld_coefficient_mJ_per_K2_per_mol_of_atoms": 1.34, "density_g_per_cm3": 5.25, "volume_Å3_per_atom": 21.22, "magnetic_order": "antiferromagnetic", "kind_of_order_is_decided_in_this_method": true, "net_moment_μB_per_formula_unit": 0.0, "formation_energy_with_spin_orbit_eV_per_atom": -0.633, "band_gap_with_spin_orbit_eV": 0.0, "states_at_fermi_level_with_spin_orbit_per_eV_per_atom": 0.57, "dimensions_of_bonding": 3, "is_polar": false, "nearest_neighbours_Å": {"Sc–Ru": 2.65, "Sc–Sb": 2.93}, "neighbours": {"Sc1": "4 Ru (1 at 2.65, 1 at 2.81 and 2 at 3.31 Å), 1 Sb at 2.93 Å and 9 Sc at 3.20 to 3.45 Å", "Sc2": "1 Ru at 2.72 Å, 7 Sc at 3.10 to 3.56 Å and 4 Sb (2 at 3.12, 1 at 3.18 and 1 at 3.21 Å)", "Sc3": "2 Ru at 2.66 and 2.71 Å, 8 Sc at 2.94 to 3.56 Å and 3 Sb (1 at 3.03, 1 at 3.32 and 1 at 3.33 Å)", "Ru": "9 Sc (7 at 2.65 to 2.81 and 2 at 3.31 Å)", "Sb": "11 Sc at 2.93 to 3.33 Å"}, "shortest_distances_of_other_pairs_Å": {"Ru–Ru": 3.43}, "lowest_mixture_of_other_formulas": [{"formula": "Sc2Ru", "space_group": "I4/mmm", "share_of_atoms": 0.5, "formation_energy_eV_per_atom": -0.506, "structure_is_from": "OQMD"}, {"formula": "Sc2Sb", "space_group": "P4/nmm", "share_of_atoms": 0.5, "formation_energy_eV_per_atom": -0.899, "structure_is_from": "the Materials Project"}], "energy_above_that_mixture_meV_per_atom": 68}, "structure": {"cell": {"a": 5.248, "b": 6.109, "c": 8.055, "beta": 99.63}, "sites": [["Sc", "2e", 0.1373, 0.25, 0.0571], ["Sc", "2e", 0.7815, 0.25, 0.6561], ["Sc", "4f", 0.3193, 0.509, 0.752], ["Ru", "2e", 0.6282, 0.25, 0.9621], ["Sb", "2e", 0.2258, 0.25, 0.4261]], "relaxed_in": "r²SCAN", "before_relaxation": {"source": "a calculated one from the Alexandria database", "space_group": "P2_1/m", "cell": {"a": 5.231, "b": 6.11, "c": 8.107, "beta": 99.69}, "sites": [["Sc", "2e", 0.1407, 0.25, 0.058], ["Sc", "2e", 0.7799, 0.25, 0.6583], ["Sc", "4f", 0.3156, 0.5086, 0.7504], ["Ru", "2e", 0.6281, 0.25, 0.9607], ["Sb", "2e", 0.2233, 0.25, 0.4255]]}}, "run_times": {"relaxation_and_ground_state": ["The learned potential PET-MAD, first guess at the structure, which DFT may not use (12 atoms): 10 s on 4 vCPUs (Intel Xeon).", "r²SCAN single point, 2 runs (12 atoms): 18 s (126 k-points, light settings) and 27 s (36 k-points, spin-polarised) on 4 vCPUs (AMD EPYC).", "r²SCAN single point, 17 runs (spin-polarised): from 13 s (12 atoms, 140 k-points, light settings) to 70 s (24 atoms, 180 k-points) on 16 vCPUs (AMD EPYC), summing to 9.4 min.", "r²SCAN relaxation, 2 runs (spin-polarised): 57 s (12 atoms, 144 k-points, 6 steps) and 2.0 min (24 atoms, 180 k-points, 5 steps) on 16 vCPUs (AMD EPYC).", "r²SCAN single point with band energies (24 atoms, 180 k-points, bands at 160 k-points, spin-polarised): 2.4 min on 16 vCPUs (AMD EPYC).", "r²SCAN single point with density of states (24 atoms, 50 k-points, 400-point k-mesh for the density of states, spin-polarised): 67 s on 16 vCPUs (AMD EPYC).", "r²SCAN+SOC single point with density of states (24 atoms, 50 k-points, 400-point k-mesh for the density of states): 5.0 min on 16 vCPUs (AMD EPYC).", "Together these used 5.7 vCPU-hours."]}}